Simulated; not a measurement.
{"formula": "AgAlCr4Se8", "space_group": "F-43m", "property": "electric field gradients and quadrupole couplings", "method": {"name": "r²SCAN", "program": "dft", "known_error": "In our tests on 74 crystals, none a known magnet or with a U, 83 quadrupole couplings lay typically 10% from the measured ones, but small ones can be far off, and in four salts with nearly degenerate d orbitals Fe's Mössbauer splittings were mostly 1.6 to 3 times too large."}, "notes": ["The gradients are for atoms at rest. Vzz is the tensor's principal value of largest size. A coupling is the size of eQVzz/h, for the isotope's tabulated quadrupole moment Q (Stone, IAEA, INDC(NDS)-0833, 2021). A site's number counts its element's sites in the structure's order.", "The gradients are those of the magnetic state, whose order, uneven filling of the orbitals or slight distortion can give a site a gradient or an asymmetry that the structure's symmetry forbids. Where it makes a site's atoms differ, the largest is given. An NQR line leaves out the hyperfine field of that order, which would split it.", "The remaining notes are on the crystal's structure and ground state.", "r²SCAN can choose the wrong magnetic order, or give one to a crystal that really has none."], "caution": "The crystal's structure or ground state is in some doubt; see the notes after the results.", "structure": {"cell": {"a": 10.638}, "sites": [["Ag", "4a", 0, 0, 0], ["Al", "4c", 0.25, 0.25, 0.25], ["Cr", "16e", 0.6285, 0.6285, 0.6285], ["Se", "16e", 0.3825, 0.3825, 0.3825], ["Se", "16e", 0.8615, 0.8615, 0.8615]], "relaxed_in": "r²SCAN", "starting_structure": "a calculated one, made by putting other elements into a structure from the Materials Project or the Crystallography Open Database and relaxing it with the learned potential PET-OMat"}, "values": {"sites": {"Ag": {"Vzz_1e21_V_per_m2": 0.0}, "Al": {"Vzz_1e21_V_per_m2": 0.0}, "Cr": {"Vzz_1e21_V_per_m2": -0.87, "asymmetry": 0.0, "Vzz_axis": "along ⟨111⟩", "isotope": "53Cr", "quadrupole_coupling_size_MHz": 3.16, "highest_NQR_line_MHz": 1.58}, "Se1": {"Vzz_1e21_V_per_m2": 13.0, "asymmetry": 0.0}, "Se2": {"Vzz_1e21_V_per_m2": 1.8, "asymmetry": 0.0}}}, "ground_state": {"method": "r²SCAN", "program": "dft", "energy_above_hull_meV_per_atom": 0, "magnetic_order": "ferromagnetic"}, "notes_on_the_results": {"notes": ["Among the atoms of Cr, Vzz lies along 4 different directions.", "By Löwdin's projections, Cr's d orbitals hold 4.72 electrons, and dxy + dx²−y² − (dxz + dyz)/2 − dz² is −0.02, with z along the axis of Vzz. These counts move charge from anions to cations, so they compare only between sites with like neighbours, and to about 0.03 electron. A positive imbalance makes Vzz more positive, but uneven p orbitals, which aren't counted, often outweigh it.", "The remaining notes are on the crystal's structure and ground state.", "Without a U, the gap in r²SCAN of a compound with moments on an open d shell can be several times too narrow."]}, "run_times": {"this_property": ["r²SCAN single point with electric field gradients (14 atoms, 128 k-points, spin-polarised): 55 s on 4 vCPUs (AMD EPYC).", "r²SCAN single point (14 atoms, 128 k-points, spin-polarised): 64 s on 4 vCPUs (AMD EPYC).", "Together these used 7.9 vCPU-minutes."]}}